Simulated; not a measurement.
{"formula": "PuRu3B2", "space_group": "P6/mmm", "property": "surface energy and work function", "of": {"face": "(0 0 0 1)", "termination": "half a plane of PuB2, with 3 Ru at 1.47 Å beneath it as cut"}, "method": {"name": "r²SCAN on a slab", "program": "dft", "known_error": "In our r²SCAN tests on four faces of Fe and Ni, work functions were 0.25 to 1.0 eV too low, and Fe's mean surface energy matched measurement; other magnets' are untested."}, "notes": ["The slab was started in the crystal's magnetic order, and no other was tried at the face.", "Its f electrons can settle in other orbitals than the crystal's, which isn't checked directly. In our tests that moved a metal's surface energy by about 0.1 J/m², and made an oxide's far too high.", "The surface stress is rough: in our test on one face of a metal, it went from 0.8 to 1.9 N/m with the mesh and the thickness.", "The moments are sizes, for each element's outermost atoms, however deep those lie. Each is within a sphere whose radius is about 0.4 of its atom's shortest bond, so a change in that bond at the face changes the value by that alone.", "The cut leaves half of one plane on each side, and a face that ends in a whole plane can have very different values.", "The slab is bare and stoichiometric. A learned potential (PET-OMat) chose its cut and starting positions, from which r²SCAN relaxed it. A reconstruction may have been missed, and no other thickness was tried.", "The values leave out spin–orbit coupling.", "The remaining notes are on the crystal's structure and ground state.", "A partly filled 5f shell has several states in r²SCAN, and a calculation can end in one that is up to 0.1 eV per atom above the lowest, with another gap and another ranking of the magnetic orders. In our tests, r²SCAN's volumes for metals with moments on plutonium ran from 6% too small to 10% too large.", "The ground state's moments on plutonium are the spins alone, without the orbital moments that spin–orbit coupling brings. The real moments on plutonium, and their order, may be quite different, and in many such metals they vanish.", "DFT can miss strong correlation in the 5f bands of plutonium, so the real states at the Fermi level may be quite different.", "r²SCAN can give a metal moments that are too large, or that the real one lacks, and can choose the wrong order."], "caution": "Some of these results are doubtful; see the notes after them.", "structure": {"cell": {"a": 5.538, "c": 2.95}, "sites": [["Pu", "1a", 0, 0, 0], ["Ru", "3g", 0.5, 0, 0.5], ["B", "2c", "1/3", "2/3", 0]], "relaxed_in": "r²SCAN", "starting_structure": "a calculated one from the Materials Project", "slab": {"atoms": 48, "thickness_A": 11.8, "surface_cell": {"a": 5.54, "b": 9.59, "gamma": 90.0}}}, "values": {"surface_energy_J_per_m2": 2.7, "work_function_eV": 3.69, "tensile_surface_stress_averaged_over_directions_N_per_m": 1.7, "outer_atoms_move_out_from_slab_middle_A": {"Pu": 0.09, "B": -0.22}, "moment_within_spheres_of_topmost_atoms_μB": {"Pu": 5.14, "Ru": 0.29}, "their_moment_within_spheres_in_the_crystal_μB": {"Pu": 4.77, "Ru": 0.33}}, "ground_state": {"method": "r²SCAN", "program": "dft", "energy_above_hull_meV_per_atom": 0, "magnetic_order": "ferromagnetic"}, "notes_on_the_results": {"notes": ["The final run leaves forces of up to 0.30 eV/Å, so the slab isn't fully relaxed.", "The cut breaks 22.6 Pu–Ru (3.14 Å), 22.6 Ru–B (2.18 Å), 11.3 Ru–Ru (2.95 Å), 7.5 Pu–B (3.20 Å) and 3.8 Pu–Pu (2.95 Å) bonds per nm², for the two new faces together.", "Another cut of this face gives 2.66 J/m², as the mean of its two sides."]}, "run_times": {"this_property": ["The learned potential PET-OMat, first guess at the structure, which DFT may not use (6 atoms): 9 s on 4 vCPUs (AMD EPYC).", "The learned potential PET-OMat, screening and relaxations of candidate slabs, 3 runs (at most 96 atoms): from 57 s (1 face) to 3.8 min (10 faces) on 16 vCPUs (AMD EPYC), summing to 5.7 min.", "r²SCAN relaxation in a fixed cell, 5 runs (spin-polarised, cell with vacuum): from 4.2 min (24 atoms, 49 k-points, 5 steps) to 26 min (48 atoms, 28 k-points, 6 steps) on 16 vCPUs (AMD EPYC), summing to 62 min.", "r²SCAN single point, 2 runs (spin-polarised, cell with vacuum): 12 min (18 atoms, 190 k-points) and 18 min (24 atoms, 114 k-points) on 32 vCPUs (AMD EPYC).", "r²SCAN single point, 3 runs (6 atoms, spin-polarised): from 88 s (2,200 k-points) to 5.5 min (2,660 k-points) on 4 vCPUs (AMD EPYC), summing to 11 min.", "r²SCAN single point, 4 runs (spin-polarised): from 1.9 min (24 atoms, 100 k-points, cell with vacuum) to 15 min (48 atoms, 60 k-points, cell with vacuum) on 16 vCPUs (AMD EPYC), summing to 25 min.", "r²SCAN single point, with its SCF unconverged (24 atoms, 114 k-points, spin-polarised, cell with vacuum): 18 min on 16 vCPUs (AMD EPYC).", "Together these used 46 vCPU-hours.", "These runs were for 5 cuts of its faces together."]}}